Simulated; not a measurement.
{"formula": "Ni2SbSe2", "space_group": "P6_3/mmc", "property": "orbital make-up of the electronic states", "method": {"name": "r²SCAN+rVV10, with Löwdin's projections of the states", "program": "our DFT code", "known_error": "In our tests on 61 crystals, our DFT code and VASP agreed within 0.05 eV on a centre and 1 point on a share nine times in ten, but another choice of orbitals often changes a share by 10 to 60% of itself, and typically moves a centre by 0.1 eV, or by 0.3 for an early metal's d and 0.7 for a metal's p."}, "notes": ["Our DFT code projects the states on free atoms' orbitals, made orthogonal by Löwdin's method, and our own script averages over energy, so counts and shares are approximate.", "A shell's centre is the mean energy of the middle 80% of its filled states, over all its element's atoms, and its marks are the means around their 10% and 90% points. Its count includes its share of the bonds, so a formally empty shell has one too.", "Energies are from the Fermi level, and states are counted down to −12 eV, or −17 for Sb 5s, Sb 5p and Se 4p. A shell may have gaps between its marks, so its centre is a mean and needn't be a level. Weight in a distant band can pull a mark far out, and the centre too.", "Densities of states are of both spins, and are converged to about 5%, except beside narrow peaks and in dips. Those at the Fermi level are averaged over about 0.1 eV, so beside a steep edge they take in its tail.", "The rest of the states lies in shells that aren't named, such as most elements' outer s, or in no orbital, as between the atoms. Most metals' empty p shells aren't projected on, so their neighbours' counts and shares take in part of that weight.", "These states are calculated without spin–orbit coupling, which would split Sb 5p and Se 4p."], "values": {"filled_shells": {"Ni 3d": {"electrons_per_atom": 8.8, "centre_eV": -2.19, "lower_mark_eV": -3.9, "upper_mark_eV": -0.9}, "Sb 5s": {"electrons_per_atom": 1.7, "centre_eV": -10.02, "lower_mark_eV": -11.6, "upper_mark_eV": -4.4}, "Sb 5p": {"electrons_per_atom": 3.3, "centre_eV": -4.34, "lower_mark_eV": null, "upper_mark_eV": -1.3}, "Se 4p": {"electrons_per_atom": 4.4, "centre_eV": -3.36, "lower_mark_eV": -5.8, "upper_mark_eV": -0.7}}, "states_at_the_fermi_level_per_eV_per_atom": 0.4, "mean_states_per_eV_per_atom_in_ranges_from_the_fermi_level": {"−1.5 to 0 eV": 0.92, "−0.3 to 0 eV": 0.51, "0 to 0.3 eV": 0.32, "0 to 1.5 eV": 0.36}, "shares_at_the_fermi_level_percent": {"Se 4p": 48, "Ni 3d": 39, "Sb 5p": 7, "Sb 5s": 1, "the rest": 5}, "states_at_the_fermi_level_per_eV_per_atom_of_its_element": {"Ni 3d": 0.39, "Sb 5s": 0.017, "Sb 5p": 0.14, "Se 4p": 0.48}}, "structure": {"cell": {"a": 3.734, "c": 14.951}, "sites": [["Ni", "4e", 0, 0, 0.1591], ["Sb", "2c", "1/3", "2/3", 0.25], ["Se", "4f", "1/3", "2/3", 0.5884]], "relaxed_in": "r²SCAN+rVV10", "starting_structure": "a calculated one from the Alexandria database"}, "ground_state": {"method": "r²SCAN+rVV10", "program": "our DFT code", "energy_above_hull_meV_per_atom": 29, "magnetic_order": "none"}, "notes_on_the_results": {"notes": ["Part of Sb 5p lies far down, among the s bands, which pull its lower mark down to −7.8 eV, so that isn't given as a value.", "Within 1.5 eV of the Fermi level the density of states, per eV and atom and averaged over about 0.1 eV, is highest (1.61) at the lower end of that range. Within 1.5 eV of the Fermi level it is lowest (0.21) at the upper end of that range."]}, "run_times": {"this_property": ["Our DFT code, r²SCAN+rVV10 single point with density of states (10 atoms, 363 k-points, 2,000-point k-mesh for the density of states): 21 s on 16 vCPUs (AMD EPYC)."]}}